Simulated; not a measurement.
{"fragment": "Co(acac)3", "formula": "CoC15H21O6", "covered_by": "Cl*, 8 in the cell, or 5.4 a nm²", "abbreviations": {"acac": "acetylacetonate, C5H7O2"}, "face": "CoSi₂(111)", "about": "Part of a network of reactions for the thermal atomic layer deposition of CoSi2 on itself. The slab was cut from the crystal at rev-vdW-DF2's lattice (a = 5.349 Å), and is 10.7 Å thick, with its lowest 50% of atoms held and Si outermost. In rev-vdW-DF2 it had the lowest surface energy of 18 endings of 9 low-index faces that aren't polar, each in its smallest cell, at chemical potentials midway between those of the film's equilibria with its two neighbouring solids. In rev-vdW-DF2's tests of this slab with Cl, CO and an adatom, a finer k-mesh than the energies' moved an energy of adsorption by up to 0.02 eV (1.6%), a wider cell (where the site was the same) by 0.01 eV (1.2%), and more held layers by 0.09 eV (7.5%), where the percentages are of those energies' mean size.", "method": "Plane-wave PAW DFT in our DFT code. rev-vdW-DF2 made the structures and vibrations, from starts that learned potentials proposed, and r²SCAN+rVV10, optB88-vdW and RPBE are single points on those structures. optB88-vdW is close kin to rev-vdW-DF2, so their agreement shows little. RPBE has no dispersion, so it binds large fragments too weakly, to the slab and to each other. A star marks what is adsorbed. Energies are electronic, with no zero-point energy unless they say so. PET-MAD ran with D3 dispersion. The slab is Co48Si96, with its lowest 72 atoms held, in a cell of 1.49 nm² by 35 Å, with a dipole correction. Its k-mesh is 2×2 shifted for structures and 3×3 shifted for energies, which are extrapolated from a Gaussian smearing of 0.2 eV. Each energy had a search for lower electronic states. rev-vdW-DF2's also tested for a magnet, and the other methods have spin only where it found one. In a bond or a structure the slab's atoms are marked (s) and the layer's (l), and z is from the slab's highest atom under the layer alone. Atoms count as bonded within 1.22 times the sum of their covalent radii plus 0.1 Å, and hollows of different stacking aren't told apart. Wavenumbers are with the slab held still, so by the reduced mass the stretch of a bond to one of its atoms is too low, by up to about half where that atom is much the lighter. The layer is held still too, so the stretch of a heavy atom's bond to one of its light atoms can be several times too low. The layer's copies are spectators, and whatever the equation names is added to them. Every structure has that same count, which stay whole on the slab but are arranged anew, and its energy is taken against the layer alone, as its own search arranged it, which needn't be the lowest way. What is added can squeeze the spectators into the rest of a small cell, which can cost more than on a wide face at this coverage. Only a metal atom that is added, bare or in a complex, may bond to spectators, and not if one of its ligands is their like. Any other bond to one counts as another species, and so as another step. Whether such a layer would form, or last at a process's temperature, isn't tested here.", "the_layer_alone_in_rev-vdW-DF2": {"copies_by_their_bonds": {"Cl to 1 Co and 1 Si": 7, "Cl to 1 Si": 1}}, "known_errors": ["Against 9 binding energies of H, O and small molecules on Ru, Rh and Ir, derived from measurements, the mean absolute error was 0.33 eV (29% of the mean size) in rev-vdW-DF2, 0.49 (43%) in r²SCAN+rVV10, 0.33 (29%) in optB88-vdW and 0.29 (25%) in RPBE. In rev-vdW-DF2, all of them were too strong. RPBE's error is mostly that of NH₃ and two alkanes, which it binds too weakly or not at all. In rev-vdW-DF2, 7 differences between them of over 0.2 eV (0.61 on average) were 25% off, and 100% had the right sign. So rev-vdW-DF2 missed our pass mark (0.2 eV and 25%, with differences under 50% off and 85% right in sign). Trends between faces are barely tested. No measured case had a halogen, a precursor or a large ligand, or was on Mo or a compound.", "In all 26 whole reactions that were checked against tabulated enthalpies (of metal halides, carbonyls and RuO₄), all four methods put the way from the gaseous precursor to the film too far uphill, by a mean 1.6 to 1.9 eV a molecule (47% to 57% of the mean size). Their spread doesn't show this error, and how it's shared among the steps is unknown.", "That check is of clean faces. Among spectators only two values were checked, water's binding among O on Ru and CO's barrier to burning among O on Rh (with 0.44 of a layer, against the measured 0.5), and the mean absolute error was 0.18 eV (20% of the mean size) in rev-vdW-DF2, 0.33 (37%) in r²SCAN+rVV10, 0.18 (21%) in optB88-vdW and 0.27 (30%) in RPBE. These are too few for a pass.", "A lower arrangement may exist. A fragment that is no step's reactant has seldom had such a start.", "Of 161 random states and tops on covered faces, a search twice as long from another seed found one lower by over 0.1 eV for 29 (18%), by 1.12 eV at most, and only a higher one for 25. It found one for 1 of the 2 that had none.", "In 14 random cases with no spin in the narrower cells, VASP's r²SCAN+rVV10 gave the saddles' heights over their two ends within 0.008 eV of this program's on average (1.0% of their mean size), and 0.04 eV at worst."], "search": "The learned potential PET-MAD relaxed 56 starts, and then 32 changes to the lowest. The starts brought the free molecule down onto the layer or into a hole in it, or took its poses from the clean face, so a lower form may lie behind a barrier. One more had DFT's state on the clean face, held while the spectators settled. Another learned potential relaxed the lowest again. DFT relaxed 5 of the proposed structures.", "reaction": "Co(acac)3(g) → Co(acac)3*", "its_energy_eV": {"covered": {"rev-vdW-DF2": -1.06, "r²SCAN+rVV10": -1.08, "optB88-vdW": -1.44, "RPBE": 2.11, "range": "3.55 eV, 250% of their mean size (0.38 eV without RPBE)", "signs": "differ, but only by RPBE's"}, "clean": {"rev-vdW-DF2": -0.93, "r²SCAN+rVV10": -1.28, "optB88-vdW": -1.08, "RPBE": 1.53}}, "rise_from_the_clean_face_eV": {"rev-vdW-DF2": -0.13, "r²SCAN+rVV10": 0.2, "optB88-vdW": -0.36, "RPBE": 0.58, "range": "0.94 eV, 296% of their mean size (0.56 eV without RPBE)", "signs": "differ"}, "in_rev-vdW-DF2": {"bonded": "C to 1 Si; C to 1 Co; O to 1 Si", "bonded_on_the_clean_face": "C to 1 Si; C to 1 Co; O to 1 Si", "bonds_to_the_slab_Å": {"C22–Si(s)": [1.98], "C24–Co(s)": [2.09], "O29–Si(s)": [1.75]}, "own_bonds_Å": {"C2–C6": 1.51, "Co1–O7": 1.88, "C6–O7": 1.28, "C6–C8": 1.4, "C8–C10": 1.4, "C10–C11": 1.51, "Co1–O15": 1.88, "C10–O15": 1.28, "C16–C20": 1.5, "Co1–O21": 1.93, "C20–O21": 1.25, "C20–C22": 1.47, "C22–C24": 1.52, "C24–C25": 1.53, "Co1–O29": 1.99, "C24–O29": 1.48, "C30–C34": 1.5, "Co1–O35": 1.87, "C34–O35": 1.29, "C34–C36": 1.4, "C36–C38": 1.4, "C38–C39": 1.5, "Co1–O43": 1.88, "C38–O43": 1.28}, "bader_charge_e": -0.97, "bader_charges_e": {"Co1": 1.42, "C2": 0.02, "C6": 0.76, "O7": -1.07, "C8": -0.05, "C10": 0.74, "C11": 0.02, "O15": -1.04, "C16": 0.01, "C20": 0.85, "O21": -1.07, "C22": -0.54, "C24": 0.22, "C25": -0.01, "O29": -1.22, "C30": 0.01, "C34": 0.72, "O35": -1.05, "C36": -0.06, "C38": 0.74, "C39": 0.0, "O43": -1.06}, "work_function_eV": {"the_layer_alone": 5.09, "with_it": 3.93}, "to_the_nearest_spectators_Å": ["H23–Cl(l) 2.47", "H26–Cl(l) 2.66", "H26–Cl(l) 2.66"], "structure_Å": "Co1 0.00 0.00 3.58; C2 2.53 -2.61 5.59; H3 2.09 -3.56 5.27; H4 3.40 -2.43 4.93; H5 2.88 -2.69 6.63; C6 1.54 -1.49 5.40; O7 1.03 -1.44 4.24; C8 1.24 -0.62 6.46; H9 1.72 -0.79 7.42; C10 0.32 0.43 6.35; C11 -0.03 1.27 7.55; H12 0.54 0.97 8.44; H13 -1.10 1.19 7.75; H14 0.18 2.33 7.32; O15 -0.29 0.77 5.28; C16 -3.64 -2.19 3.63; H17 -4.14 -1.38 4.18; H18 -3.44 -3.01 4.34; H19 -4.29 -2.58 2.84; C20 -2.32 -1.71 3.09; O21 -1.68 -0.92 3.82; C22 -1.85 -2.31 1.84; H23 -2.07 -3.39 1.95; C24 -0.39 -2.16 1.47; C25 0.41 -3.20 2.25; H26 1.49 -3.05 2.17; H27 0.15 -4.23 1.90; H28 0.14 -3.20 3.31; O29 0.11 -0.79 1.76; C30 3.10 2.65 4.05; H31 3.50 3.39 3.34; H32 3.00 3.15 5.02; H33 3.80 1.81 4.15; C34 1.75 2.16 3.62; O35 1.65 0.88 3.51; C36 0.71 3.06 3.42; H37 0.92 4.13 3.53; C38 -0.60 2.67 3.11; C39 -1.68 3.71 2.98; H40 -2.32 3.65 3.88; H41 -2.33 3.49 2.12; H42 -1.27 4.72 2.90; O43 -1.00 1.46 2.95; Si(s) -2.66 -2.19 0.03; Co(s) -0.40 -2.19 -0.62; Si(s) 0.50 -0.23 0.14; Cl(l) -2.45 -5.82 2.10; Cl(l) 3.40 -4.81 1.60; Cl(l) 3.27 -1.15 1.64"}, "run_times": ["a search for a fragment's layers with the learned potential PET-MAD (168 atoms): 7,749 s on 16 vCPUs (AMD EPYC).", "anneals by molecular dynamics, and relaxations with a learned potential, and not DFT (152 atoms): 114 s on one shared H100.", "relaxations with a learned potential, and not DFT, 2 runs (152 to 195 atoms): 2 to 3 s each on one shared H100.", "rev-vdW-DF2 relaxation of a slab in our DFT code, 9 runs (152 to 195 atoms): 108 to 2,934 s each on 16 vCPUs (AMD EPYC, Intel Xeon).", "rev-vdW-DF2 single point on a slab in our DFT code, with a search for lower electronic states, 3 runs (152 atoms): 115 to 1,780 s each on 16 vCPUs (AMD EPYC, Intel Xeon).", "a search for a fragment's poses with the learned potential PET-MAD (187 atoms): 3,023 s on 16 vCPUs (AMD EPYC).", "a search for a fragment's poses among spectators with the learned potential PET-MAD (195 atoms): 1,145 s on 16 vCPUs (AMD EPYC).", "a search for spectators' places around a held fragment with the learned potential PET-MAD (195 atoms): 204 s on 16 vCPUs (Intel Xeon).", "r²SCAN+rVV10 single point on a slab in our DFT code, with a search for lower electronic states, 2 runs (152 to 195 atoms): 628 to 1,013 s each on 16 vCPUs (Intel Xeon).", "optB88-vdW single point on a slab in our DFT code, with a search for lower electronic states, 2 runs (152 to 195 atoms): 210 to 239 s each on 16 vCPUs (AMD EPYC, Intel Xeon).", "RPBE single point on a slab in our DFT code, with a search for lower electronic states, 2 runs (152 to 195 atoms): 83 to 337 s each on 16 vCPUs (AMD EPYC, Intel Xeon).", "a run of our DFT code that needed more memory (195 atoms): 431 s on 16 vCPUs (Intel Xeon).", "rev-vdW-DF2 single point on a slab in our DFT code, with a search for lower electronic states (195 atoms): 635 s on 32 vCPUs (AMD EPYC).", "rev-vdW-DF2 force constants of an adsorbate by finite differences in our DFT code, 8 runs (195 atoms): 1,209 to 3,442 s each on 16 vCPUs (AMD EPYC, Intel Xeon)."]}